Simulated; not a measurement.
{"formula": "Ba5P4", "space_group": "Cmce", "property": "orbital make-up of the electronic states", "method": {"name": "r²SCAN+rVV10, with Löwdin's projections of the states", "program": "our DFT code", "known_error": "In our tests on 61 crystals, our DFT code and VASP agreed within 0.05 eV on a centre and 1 point on a share nine times in ten, but another choice of orbitals often changes a share by 10 to 60% of itself, and typically moves a centre by 0.1 eV, or by 0.3 for an early metal's d and 0.7 for a metal's p."}, "notes": ["Our DFT code projects the states on free atoms' orbitals, made orthogonal by Löwdin's method, and our own script averages over energy, so counts and shares are approximate.", "A shell's centre is the mean energy of the middle 80% of its filled states, over all its element's atoms, and its marks are the means around their 10% and 90% points. Its count includes its share of the bonds, so a formally empty shell has one too.", "Energies are from the valence-band top, and states are counted down to −17 eV. A shell may have gaps between its marks, so its centre is a mean and needn't be a level. Weight in a distant band can pull a mark far out, and the centre too.", "The shares of the highest filled and the lowest empty state are means over any states that are degenerate with them. Those within 0.3 eV can differ, since a flatter band nearby can outweigh that state.", "The rest of the states lies in shells that aren't named, such as most elements' outer s, or in no orbital, as between the atoms. Most metals' empty p shells aren't projected on, so their neighbours' counts and shares take in part of that weight.", "The empty d shell of Ba is projected on for the shares, and not for the counts.", "The d shell of Ba is wide enough to take in part of the neighbours' states, so its weight in the filled states can be too high.", "These states are calculated without spin–orbit coupling, which would split Ba 5p.", "The remaining notes are on the crystal's structure and ground state.", "The gap in r²SCAN+rVV10 is typically 20 to 30% too narrow, by our tests."], "values": {"filled_shells": {"Ba 5p": {"electrons_per_atom": 6.0, "centre_eV": -13.28, "lower_mark_eV": -13.9, "upper_mark_eV": -12.7}, "P 3p": {"electrons_per_atom": 4.7, "centre_eV": -1.44, "lower_mark_eV": -4.0, "upper_mark_eV": -0.5}}, "shares_within_0.3_eV_of_the_valence_band_top_percent": {"P 3p": 77, "Ba 5d": 16, "the rest": 7}, "shares_within_0.3_eV_of_the_conduction_band_bottom_percent": {"Ba 5d": 69, "P 3p": 17, "the rest": 14}, "shares_of_the_highest_filled_state_percent": {"P 3p": 85, "Ba 5d": 10, "the rest": 6}, "shares_of_the_lowest_empty_state_percent": {"Ba 5d": 67, "P 3p": 19, "the rest": 14}}, "structure": {"cell": {"a": 16.523, "b": 8.345, "c": 8.428}, "sites": [["Ba", "4a", 0, 0, 0], ["Ba", "16g", 0.1472, 0.1687, 0.3358], ["P", "8d", 0.1976, 0, 0], ["P", "8f", 0, 0.0976, 0.5962]], "relaxed_in": "r²SCAN+rVV10", "starting_structure": "a calculated one from the Materials Project"}, "ground_state": {"method": "r²SCAN+rVV10", "program": "our DFT code", "energy_above_hull_meV_per_atom": 0, "magnetic_order": "none"}, "notes_on_the_results": {"notes": ["The highest energy at which Ba 5p holds most of the states is −12.82 eV, and the next band begins 1.75 eV above that."]}, "run_times": {"this_property": ["Our DFT code, r²SCAN+rVV10 single point with density of states, 2 runs (18 atoms, 48 k-points, 448-point k-mesh for the density of states): 28 to 38 s each on 16 vCPUs (AMD EPYC).", "Of these, the runs added for the analysis of the shells used 10 vCPU-minutes.", "Of these, the runs added for the analysis of the band edges used 7.5 vCPU-minutes."]}}